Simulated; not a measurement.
{"formula": "ScRu", "space_group": "Pm-3m", "property": "relaxed structure and ground state", "method": {"name": "r²SCAN+D3", "program": "dft", "in_general": "The crystal is relaxed with density functional theory in a plane-wave PAW code, using r²SCAN+D3, with spin. That is r²SCAN, a meta-GGA functional, with the D3(BJ) correction for dispersion forces. DFT starts from a learned potential's guess (PET-MAD or PET-OMat) where that lies near the starting structure, and from the starting structure too where the guess goes far. A few collinear magnetic orders are tried wherever a moment survives, and the relaxation keeps the starting symmetry unless such an order lowers it. All this is at 0 K, for perfectly ordered crystals, without zero-point energy, spin–orbit coupling or a Hubbard U. D3 adds an attraction between pairs of atoms, whose strength goes by their elements and their numbers of neighbours. It is used with Becke–Johnson damping and without its three-body term. D4 has one, but its pair terms differ too, since they depend on charges and have other fitted numbers. In the binding between layers, chains or molecules, that difference outweighed the triples in about half of 38 crystals that we compared. For some elements the pairs' strength can change abruptly with the number of neighbours, which put steps of up to 75 meV per atom in the energies of their measured crystals as we scaled the cells. Such steps turned up with Cr, Mn, Fe, Co, Ni, Ge, Mo, Tc, Ru, Pd, In, Sn, W, Re, Tl and Pb, though seldom with some of them."}, "notes": ["The dispersion term of r²SCAN+D3 can change abruptly with an atom's number of neighbours. As we scaled measured crystals' cells, this put steps of up to 7 meV per atom in the energies of some with Ru. We didn't check this crystal or its elements' references for such a step. One could make its cell and energy wrong."], "values": {"volume_Å3_per_atom": 16.01, "density_g_per_cm3": 7.57, "formation_energy_eV_per_atom": -0.58, "band_gap_eV": 0.0, "magnetic_order": "none"}, "structure": {"cell": {"a": 3.175}, "sites": [["Sc", "1a", 0, 0, 0], ["Ru", "1b", 0.5, 0.5, 0.5]], "relaxed_in": "r²SCAN+D3", "starting_structure": "a measured one from the Crystallography Open Database", "before_relaxation": {"space_group": "Pm-3m", "cell": {"a": 3.203}, "sites": [["Sc", "1a", 0, 0, 0], ["Ru", "1b", 0.5, 0.5, 0.5]]}}, "measured": ["Measured at an unlisted temperature: a = 3.203 Å (Transactions of the Metallurgical Society of AIME 224, 1082, 1962; COD 1523180). The relaxed volume is 2.6% smaller."], "notes_on_the_results": {"notes": ["Relaxed ScRu: space group Pm-3m, 2 atoms in the primitive cell, 16.01 Å³ per atom, 7.57 g/cm³", "Neighbours: Sc has 8 Ru at 2.75 Å and 6 Sc at 3.18 Å. Ru has 8 Sc at 2.75 Å and 6 Ru at 3.18 Å.", "Formation energy: −0.580 eV per atom, from hcp Sc (space group P6_3/mmc, ferromagnetic in r²SCAN+D3, unlike the real metal; the moments lower it by about 40 meV per atom) and hcp Ru (space group P6_3/mmc).", "Magnetism: no moments. No lower state came from starting with parallel or opposed spins.", "Band gap (r²SCAN+D3): none, so it is a metal. The density of states at the Fermi level, averaged over about 0.1 eV, is 0.74 per eV per atom."]}, "run_times": {"this_calculation": ["r²SCAN+D3 single point, 9 runs: from 2 s (2 atoms, 13×13×13 k-mesh, light settings) to 17 s (4 atoms, 1,024 k-points, spin-polarised, light settings) on 4 vCPUs, summing to 59 s.", "r²SCAN+D3 relaxation, 2 runs (2 atoms): 7 s (6,912 k-points, 2 steps) and 8 s (2,916 k-points, 5 steps) on 4 vCPUs (Intel Xeon).", "r²SCAN+D3 single point with band energies (2 atoms, 1,372 k-points, bands at 231 k-points): 3 s on 4 vCPUs (Intel Xeon).", "s-dftd3, D3 dispersion energies at several volumes (2 atoms): 1 s on 4 vCPUs (AMD EPYC).", "Together these used 5.2 vCPU-minutes."]}}